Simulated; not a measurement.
{"material": "amorphous Al₈₀Zr₂₀ oxynitride with 16% N", "family": "silicate glasses and oxynitrides", "design": {"base": "Al", "second": "Zr", "second_percent": 20, "third": null, "third_percent": 0, "fourth": null, "fourth_percent": 0, "nitrogen": 16}, "nominal_atomic_percent": {"Al": 32.24, "N": 9.55, "O": 50.15, "Zr": 8.06}, "method": "One cell of this glass, which learned potentials quenched from the melt and DFT then relaxed. One cell's values scatter about the glass's. Springs kept the hot anions from pairing. So fast a quench leaves more disorder than a real glass has, and the composition may really crystallise or unmix. VASP then calculated the cells in r²SCAN+rVV10 at one k-point, without spin. A cell counts as relaxed if no force is over 0.15 eV/Å. A learned potential proposes how the ions follow a strain or a field, and directions in which it slides are pinned. That can leave one cell's modulus a fifth too high. The moduli are Voigt's averages, an upper bound. Neighbours are counted within 1.32 times the cation's usual distance to its three nearest anions, and their means are over the cations. The mean bond length averages each kind of bond's median. The formation energy is from the elements' crystals and molecules, whose runs had their own cutoff and k-meshes, with no correction. The electrons' responses are plain r²SCAN's. The spectrum is of independent electrons on a finer mesh, with the empty bands raised by HSE06's shift. Tauc's line is fitted where α is 30,000 to 200,000 per cm, and no gap is given where it ends well below the cells' lowest transitions. The index is at 633 nm, from ε∞ in a finite field, with that spectrum's dispersion.", "check_against_measurements": {"summary": "Against measurements on dense films and bulk glasses of oxides and oxynitrides, this method's mean error, and its root-mean-square error in a change, were: density 1% low and 5% (45 cases); Young's modulus 18% low and 21% (29 cases); index 1% high and 3% (34 cases); dielectric constant κ 3% low and 37% (76 cases); Tauc gap 13% low and 23% (31 cases, and 1 with no value). Over amorphous materials of all sorts, they were 1% high and 2% for 50 bond lengths, and 1% high and 13% for 53 coordination numbers. No formation energy or thermal conductivity was compared.", "properties": {"density": {"bar": "met", "least_change_taken_as_resolved": "12%"}, "Young's modulus": {"bar": "missed, with an error in a change of 21% (23% among films), against a bar of 11% and 64% for predicting no change", "least_change_taken_as_resolved": "26%"}, "refractive index": {"bar": "missed, with an error in a change of 4.1% among films, against a bar of 3.5% and 19% for predicting no change", "least_change_taken_as_resolved": "7%"}, "dielectric constant κ": {"bar": "missed, with an error in a change of 37% (45% among films), against a bar of 15% and 90% for predicting no change", "least_change_taken_as_resolved": "57%"}, "Tauc gap": {"bar": "missed, with an error in a change of 23%, against a bar of 9% and 39% for predicting no change", "least_change_taken_as_resolved": "26%"}, "mean bond length": {"bar": "missed, with an error in a change of 2.7% among films, against a bar of 2% and 22% for predicting no change", "least_change_taken_as_resolved": "4%"}, "mean coordination number": {"bar": "missed, with an error in a change of 13% (15% among films), against a bar of 10% and 69% for predicting no change", "least_change_taken_as_resolved": "17%"}}}, "atoms_in_the_cell": {"Al": 32, "N": 10, "O": 49, "Zr": 8}, "density_g_per_cm3": 3.672, "youngs_modulus_gpa": 170.321, "mean_coordination": 4.8, "mean_bond_length_angstrom": 1.916, "formation_energy_ev_per_atom": -2.961, "static_dielectric_constant": 11.696, "refractive_index": 1.876, "tauc_gap_ev": 4.677, "bulk_modulus_gpa": 134.337, "shear_modulus_gpa": 66.083, "electronic_dielectric_constant": 3.427, "hse06_gap_between_levels_at_gamma_ev": 4.326, "failures": [], "structure_from_the_learned_potential": {"cubic_cell_side_angstrom": 10.443, "positions_angstrom": {"Al": [[9.058, 2.625, 6.909], [7.682, 0.059, 6.419], [0.084, 5.641, 10.032], [10.364, 7.824, 4.969], [2.402, 6.784, 3.459], [7.472, 9.259, 8.614], [10.199, 0.116, 8.272], [6.436, 8.192, 0.967], [7.455, 4.805, 4.767], [1.369, 4.463, 7.065], [5.388, 7.108, 3.591], [4.925, 4.53, 8.171], [6.65, 1.955, 8.562], [7.462, 6.254, 9.752], [9.177, 9.792, 2.033], [7.374, 7.538, 5.494], [3.984, 9.222, 1.781], [1.551, 7.541, 8.514], [9.786, 4.178, 2.274], [9.112, 5.711, 7.263], [2.632, 9.776, 9.139], [2.978, 1.488, 6.78], [5.576, 3.797, 0.003], [5.313, 10.024, 4.846], [0.111, 5.267, 4.83], [6.197, 0.92, 1.126], [1.442, 8.006, 1.217], [10.284, 0.58, 5.078], [1.654, 0.65, 1.242], [1.898, 2.479, 9.296], [5.976, 2.516, 5.723], [5.142, 3.335, 2.904]], "N": [[9.061, 6.004, 8.994], [5.828, 3.917, 4.47], [6.631, 0.815, 5.121], [4.354, 5.63, 6.865], [5.636, 8.194, 5.158], [9.395, 0.77, 6.678], [9.073, 4.868, 3.808], [2.501, 9.553, 0.538], [6.42, 2.183, 10.31], [1.72, 4.406, 5.219]], "O": [[6.655, 0.29, 7.932], [6.925, 6.335, 3.8], [1.0, 3.642, 2.334], [1.652, 1.125, 5.567], [2.474, 8.426, 2.765], [7.63, 5.894, 6.261], [10.013, 4.129, 6.913], [6.222, 5.051, 9.315], [4.328, 10.051, 3.375], [10.33, 0.53, 1.162], [0.982, 9.28, 8.341], [1.19, 4.179, 10.036], [8.733, 7.933, 4.427], [2.956, 0.897, 8.467], [1.866, 0.753, 3.014], [1.547, 5.958, 7.895], [5.728, 3.013, 7.493], [7.749, 8.667, 2.04], [9.815, 5.578, 1.236], [10.245, 8.338, 1.903], [6.022, 1.87, 2.601], [7.826, 3.077, 5.691], [2.292, 6.12, 1.75], [10.056, 2.234, 4.315], [9.075, 0.1, 3.712], [1.046, 7.17, 10.14], [3.975, 6.098, 3.931], [2.175, 3.019, 7.606], [10.212, 6.535, 6.139], [6.776, 7.998, 9.586], [0.319, 1.547, 9.19], [3.863, 10.177, 5.989], [7.271, 6.467, 1.044], [0.558, 9.398, 5.062], [8.763, 2.901, 1.697], [2.591, 7.794, 5.257], [3.969, 3.931, 9.584], [5.44, 9.829, 0.803], [5.019, 7.733, 1.992], [3.383, 3.346, 3.127], [4.933, 4.336, 1.497], [8.346, 2.51, 8.534], [0.666, 6.667, 3.824], [4.051, 2.419, 5.696], [7.906, 0.592, 1.497], [2.418, 2.092, 0.539], [7.8, 8.745, 6.892], [3.246, 8.261, 8.351], [8.816, 10.151, 9.344]], "Zr": [[8.04, 1.778, 3.491], [8.969, 1.69, 0.026], [1.63, 2.635, 3.97], [2.697, 4.226, 1.131], [3.884, 4.502, 5.227], [8.706, 6.85, 2.506], [2.494, 9.822, 4.459], [4.059, 7.634, 6.532]]}}, "structure_relaxed_by_dft": {"cubic_cell_side_angstrom": 10.441, "positions_angstrom": {"Al": [[9.051, 2.622, 6.893], [7.678, 0.047, 6.418], [0.095, 5.648, 10.036], [10.353, 7.822, 4.962], [2.393, 6.778, 3.461], [7.476, 9.243, 8.616], [10.196, 0.117, 8.274], [6.429, 8.184, 0.965], [7.453, 4.802, 4.768], [1.369, 4.467, 7.068], [5.381, 7.099, 3.595], [4.915, 4.519, 8.172], [6.638, 1.947, 8.557], [7.454, 6.25, 9.75], [9.172, 9.796, 2.023], [7.372, 7.528, 5.488], [3.983, 9.224, 1.784], [1.551, 7.548, 8.516], [9.792, 4.18, 2.268], [9.113, 5.708, 7.264], [2.642, 9.782, 9.146], [2.984, 1.479, 6.778], [5.579, 3.8, 0.01], [5.307, 10.021, 4.851], [0.1, 5.258, 4.824], [6.2, 0.925, 1.131], [1.444, 8.01, 1.223], [10.288, 0.58, 5.075], [1.646, 0.651, 1.246], [1.907, 2.485, 9.292], [5.962, 2.511, 5.713], [5.142, 3.337, 2.91]], "N": [[9.062, 5.997, 9.002], [5.821, 3.925, 4.475], [6.63, 0.811, 5.124], [4.354, 5.636, 6.865], [5.632, 8.193, 5.162], [9.39, 0.764, 6.675], [9.062, 4.859, 3.799], [2.505, 9.558, 0.548], [6.414, 2.183, 10.306], [1.723, 4.419, 5.213]], "O": [[6.654, 0.276, 7.939], [6.923, 6.34, 3.811], [1.003, 3.643, 2.352], [1.653, 1.117, 5.572], [2.476, 8.419, 2.768], [7.631, 5.885, 6.26], [10.013, 4.125, 6.898], [6.216, 5.046, 9.311], [4.325, 10.052, 3.38], [10.325, 0.528, 1.148], [0.992, 9.286, 8.34], [1.19, 4.18, 10.031], [8.724, 7.94, 4.42], [2.964, 0.906, 8.471], [1.856, 0.744, 3.016], [1.541, 5.968, 7.886], [5.725, 3.01, 7.482], [7.748, 8.667, 2.025], [9.826, 5.586, 1.241], [10.244, 8.346, 1.911], [6.037, 1.882, 2.603], [7.826, 3.064, 5.661], [2.286, 6.115, 1.75], [10.071, 2.237, 4.325], [9.086, 0.114, 3.698], [1.051, 7.178, 10.143], [3.968, 6.092, 3.927], [2.182, 3.023, 7.597], [10.197, 6.532, 6.128], [6.759, 7.987, 9.581], [0.324, 1.553, 9.18], [3.86, 10.181, 6.0], [7.261, 6.456, 1.046], [0.554, 9.394, 5.049], [8.77, 2.91, 1.688], [2.597, 7.793, 5.256], [3.964, 3.919, 9.591], [5.444, 9.829, 0.81], [5.018, 7.735, 1.999], [3.385, 3.332, 3.117], [4.936, 4.338, 1.504], [8.334, 2.502, 8.517], [0.658, 6.662, 3.823], [4.043, 2.41, 5.681], [7.909, 0.601, 1.49], [2.406, 2.094, 0.545], [7.801, 8.729, 6.892], [3.25, 8.264, 8.36], [8.816, 10.139, 9.343]], "Zr": [[8.046, 1.791, 3.504], [8.966, 1.703, 0.022], [1.644, 2.625, 3.973], [2.705, 4.224, 1.135], [3.88, 4.509, 5.234], [8.702, 6.853, 2.502], [2.494, 9.811, 4.465], [4.061, 7.642, 6.545]]}}, "run_times": ["melt and quench on the learned potential PET-MAD-S 1.6 (with VASP's single points, to correct its pressure), 6 runs (97 to 104 atoms): 5,369 to 9,700 s each on 4 vCPUs (AMD EPYC).", "r²SCAN+rVV10 relaxation in VASP, 6 runs (97 to 104 atoms): 188 to 534 s each on 16 vCPUs (AMD EPYC, Intel Xeon).", "r²SCAN response to a field in VASP, 4 runs (97 to 104 atoms): 565 to 1,370 s each on 16 vCPUs (AMD EPYC, Intel Xeon).", "r²SCAN+rVV10 force constants in VASP, 4 runs (97 to 104 atoms): 354 to 523 s each on 16 vCPUs (Intel Xeon).", "r²SCAN+rVV10 elastic constants in VASP, 6 runs (97 to 104 atoms): 629 to 1,268 s each on 16 vCPUs (AMD EPYC, Intel Xeon).", "HSE06 levels in VASP, 4 runs (97 to 104 atoms): 58 to 96 s each on 16 vCPUs (AMD EPYC, Intel Xeon).", "r²SCAN optical spectrum in VASP, 4 runs (97 to 104 atoms): 327 to 998 s each on 16 vCPUs (AMD EPYC, Intel Xeon)."]}